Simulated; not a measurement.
{"formula": "Al4TiO8", "space_group": "C2/m", "property": "refractive index and optical absorption", "method": {"name": "r²SCAN by independent particles, moved to HSE06's gap, without excitons, local fields, phonons or spin–orbit coupling", "program": "dft", "known_error": "In our tests on 54 crystals with direct gaps over 1.2 eV, it missed the refractive index measured below the gap by 3% on average, while Abbe numbers were about a quarter too high, and absorption near the edge was often only half the measured."}, "notes": ["The onsets share the error of HSE06's gap. In our tests on 35 oxides of early transition metals to which it gave over 4 eV, HSE06's gap was always wider than the measured one, mostly an edge of absorption, by 1.0 eV on average.", "Coordinates of k are in the reciprocal axes of the conventional cell.", "The remaining notes are on the crystal's structure and ground state.", "The gap in r²SCAN is typically 20 to 30% too narrow, by our tests."], "structure": {"cell": {"a": 11.724, "b": 2.934, "c": 9.248, "beta": 123.82}, "sites": [["Al", "4i", 0.238, 0, 0.6323], ["Al", "4i", 0.4631, 0, 0.2892], ["Ti", "2a", 0, 0, 0], ["O", "4i", 0.1048, 0, 0.6846], ["O", "4i", 0.1702, 0, 0.226], ["O", "4i", 0.3564, 0, 0.5435], ["O", "4i", 0.439, 0, 0.0834]], "relaxed_in": "r²SCAN", "starting_structure": "a calculated one, made by putting other elements into a structure from the Materials Project or the Crystallography Open Database and relaxing it with the learned potential PET-OMat"}, "values": {"refractive_index_at_long_wavelengths": 1.82, "electronic_permittivity": 3.32, "refractive_index_at_589_nm": 1.85, "refractive_index_at_589_nm_by_polarisation": {"at 12° from a": 1.79, "along b": 1.87, "at 46° from c": 1.9}, "birefringence_at_long_wavelengths": 0.091, "birefringence_at_589_nm": 0.105, "abbe_number": 36, "onset_of_direct_absorption_at_1_per_μm_eV": 4.57, "onset_above_band_gap_eV": 0.39, "onset_of_direct_absorption_at_10_per_μm_eV": 5.14, "direct_absorption_at_589_nm_per_μm": 0, "efficiency_of_an_ideal_solar_cell_0.5_μm_thick_by_direct_absorption_percent": 0.0}, "ground_state": {"method": "r²SCAN", "program": "dft", "energy_above_hull_meV_per_atom": 21, "magnetic_order": "none"}, "notes_on_the_results": {"notes": ["Every transition is moved up by 1.27 eV, which makes the least direct gap 4.19 eV, as in HSE06. The band gap in HSE06 is 4.17 eV, and without phonons nothing is absorbed between the two.", "The transition across r²SCAN's least direct gap, at a point near k = (0.59, 0, −0.21), is forbidden or nearly so: its Kane energy 2|p|²/m is under 0.01 eV. No transition at that point up to 3.0 eV higher has a mean Kane energy of 1 eV.", "Direct absorption that is under 1 per μm, but can still matter in a thick piece, begins at the least direct gap of 4.19 eV.", "Some polarisation reaches 1 per μm at 4.52 eV, and each has done so by 5.13 eV. But they don't all reach it at once until 5.29 eV.", "Up to 11 eV, the mean ε₂, smoothed, has peaks of 3.2 at 5.6 eV and 4.1 at 9.3 eV."]}, "run_times": {"this_property": ["HSE06 single point with band energies (13 atoms, 108 k-points, bands at 3 k-points): 37 s on 16 vCPUs (AMD EPYC).", "r²SCAN single point with independent-particle optics, 2 runs (13 atoms, 120 k-points): 12 s (1 k-point for the optics, 25 empty bands) and 2.0 min (38 empty bands) on 4 vCPUs.", "Together these used 19 vCPU-minutes."]}}